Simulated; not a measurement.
{"formula": "BaTiO3", "space_group": "P4mm", "property": "an insulator's band gap by Slater's half-occupation idea, a semilocal stand-in for GW", "method": {"name": "the DFT-1/2 method, starting from the crystal as relaxed in r²SCAN", "program": "VASP 6.6.1; Quantum ESPRESSO 7.5 for the free atoms' tabulated potentials", "run_in": "PBEsol-1/2", "in_general": "Ferreira, Marques and Teles's method (2008) adds to PBEsol the change in an atom's potential on losing half an electron, cut off to give the widest gap. It is self-consistent, without spin–orbit coupling. Against Tran and Blaha's measured gaps (2017), ours average 0.3 eV too wide for 32 semiconductors (at worst 1.0), and too narrow for five wide-gap oxides (0.5), seven wide-gap halides (1.0), and copper(I) oxide and halides (0.9). Quantum ESPRESSO's atomic code gives that change in the potential, and VASP the levels. Our own scripts trim the change, add it to the PAW data, choose the shells and radii, and find the band edges.", "caveats": ["Its base functional and its rule for d shells were kept here partly because the alternatives overshot measured gaps further, and this crystal may have been among those compared."]}, "structure": {"cell": {"a": 3.972, "c": 4.113}, "sites": [["Ba", "1a", 0, 0, 0], ["Ti", "1b", 0.5, 0.5, 0.4819], ["O", "1b", 0.5, 0.5, 0.0391], ["O", "2c", 0.5, 0, 0.5221]], "relaxed_in": "r²SCAN", "starting_structure": "a measured one from the Crystallography Open Database"}, "values": {"band_gap_in_PBEsol-1/2_in_eV": 3.38, "excess_of_the_least_direct_gap_over_the_band_gap_in_PBEsol-1/2_in_eV": 0.38}, "notes_on_the_results": {"notes": ["Band gap in PBEsol-1/2, by VASP, on the structure that r²SCAN gave: 3.38 eV, indirect, from A to Γ. The least direct gap is 3.76 eV, at Γ.", "In plain PBEsol, the valence top's projection on the atoms' orbitals is 100% O p. Half an electron was taken from O 2p.", "The radius was scanned on a coarser k-mesh, where plain PBEsol gives a gap of 1.81 eV. With O 2p's potential cut off at 1.24, 1.45 and 1.70 Å, the gap is 3.15, 3.37 and 3.22 eV, so 1.47 Å was taken, at the peak of a curve through those.", "With the correction, the projection is 100% O p at the valence top, and 97% Ti d at the conduction bottom.", "Band gap in r²SCAN itself, by our DFT code in the ground state: 2.23 eV, indirect, from A to Γ."]}, "run_times": {"this_calculation": ["VASP, PBEsol-1/2 ground state and band-edge search, with the coarser runs that choose the correction (5 atoms, 128 k-points): 25 s on 16 vCPUs (AMD EPYC)."]}}